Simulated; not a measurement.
{"title": "Si₂H₆(g) → Si₂H₅* + H*, at the two atoms of one dimer (bare Si and bare Si) on Ge(001)-2×1, with its top layer of Si", "sort": "dissociative adsorption", "process": "epitaxy on Ge from the vapour, or its doping, pretreatment or contamination", "equation": "Si₂H₆(g) → Si₂H₅* + H*", "surface": "Ge(001)-2×1, with its top layer of Si: rows of dimers, eight to a cell. It is clean. The site is the two atoms of one dimer (Si and Si), which are bare. In the equation, * marks a group on the surface.", "molecules": ["disilane"], "series": [{"series": "dissociative adsorption, as the top layers change (reaction: Si₂H₆(g) → Si₂H₅* + H*; crystal: Ge; face: (001)-2×1; cover of the other sites: none; site: the two atoms of one dimer)", "what_changes": "the top layers", "here": "with its top layer of Si, at the two atoms of one dimer (bare Si and bare Si)"}, {"series": "dissociative adsorption, as the reaction changes (crystal: Ge; face: (001)-2×1; cover of the other sites: none; top layers: with its top layer of Si; at the two atoms of one dimer (bare Si and bare Si))", "what_changes": "the reaction", "here": "Si₂H₆(g) → Si₂H₅* + H*"}], "method": {"slab": "The slab has 7 atomic layers, and was built at the bulk's r²SCAN+rVV10 lattice constants. Its lowest two layers are held, as is the underside's ending of H. The top's reconstruction and cover were chosen, and weren't tested against others. For this record DFT relaxed all but the 64 held atoms of the slab's 144 (Ge₉₆Si₁₆H₃₂), in a periodic cell of 16.00 by 16.00 Å at 90° (2.56 nm²) that is 27.5 Å high.", "dft": "Plane-wave PAW DFT in our DFT code, with a cutoff of 510 eV (around which the plane waves fade out), the single k-point (0.25, 0.25), Gaussian smearing of 0.02 eV and a dipole correction. Each gas is one molecule in a box, at the same cutoff. Structures were converged on r²SCAN+rVV10's own forces, to 0.03 eV/Å unless a doubt says otherwise, by our optimiser, in which a learned potential only chooses the next point. Each energy is then a single point with a search for lower electronic states, magnetic ones included. The values in HSE06-D3(BJ), rev-vdW-DF2 and RPBE are such single points on r²SCAN+rVV10's structures, and not those methods' own minima or saddles. RPBE has no dispersion term, so can put a state that dispersion binds, as it does a large adsorbed molecule, far too high.", "search": "Paths were searched with the potential PET-MAD (PET-MAD-S 1.6, learned from r²SCAN without spin), with D3(BJ) added. From 2 choices of reacting atoms it relaxed 224 poses with the bonds half made, tried to climb from 35 of them to saddles, and drove the bonds from 20 other starts, and found 14 paths, repeats included. Some of those tries were on this slab with its other bare atoms of group IV capped by H, since the potential can let them catch the fragments. A saddle from there was only a first guess on the bare slab. 3 of the lowest paths were then tried in DFT. The record gives one that runs downhill from the gas if there is one, and otherwise the lowest, preferring those without side reactions. Each saddle has a negative curvature in DFT, and was followed down on both sides. A lower path, or another reaction altogether, may exist. Any barrier between the gas and the path's start wasn't searched for in DFT.", "zero_point_terms": "They are harmonic, from the vibrations of 14 atoms at and around the reacting bonds, with all the others held. Each is for r²SCAN+rVV10's own states, and needn't suit a method whose value is between others.", "warnings": "The optimiser's points go through the program's interface for dynamics, which can warn of a trajectory's energy whenever the search jumps to an unrelated structure. A real change of electronic state at a given structure shows against its single point, and is then listed as a doubt."}, "known_errors": ["This sort of step missed our check against measurements. Against 3 measured activation energies of hydrides' and HCl's sticking on Si(001) and Ge(001), with zero-point terms added and the lowest of our mechanisms for each, r²SCAN+rVV10 was off by 0.33 eV on average (98% of their mean size), and too low in each. On the same structures the error was 0.26 eV (77%) in HSE06-D3(BJ), 0.21 eV (62%) in rev-vdW-DF2, 0.19 eV (57%) in RPBE. An apparent activation energy of sticking is only a rough measure of the saddle's energy from the gas.", "In 94 random steps of this kind, a second search with two to four times the tries found a path more than 0.1 eV lower, or one with no barrier, in 6, where barriers averaged 1.0 eV. Six slower ones hadn't ended, and neither search can find a mechanism that wasn't among its routes.", "On our structures, mostly of non-metals, VASP's single points repeated 133 of r²SCAN+rVV10's barriers to 0.008 eV on average (1% of their mean size), and 159 reaction energies to 0.012 eV (1%). A finer k-mesh moved such values by under 0.01 eV on average (under 1%), and by 0.17 eV at most.", "Energies are electronic ones, extrapolated to no smearing, with no zero-point, thermal or entropy terms and no spin–orbit coupling. They hold for this slab and coverage, and the slab's size wasn't varied for this case."], "reacting_bonds": {"site_and_mechanism": "Si₂H₅ goes to a surface Si atom and H to the other", "bonds_to_form": ["Si146–Si11", "H147–Si12"], "bonds_to_break": ["Si146–H147"]}, "outcome": "One saddle was found on the path.", "values": [{"quantity": "barrier", "definition": "The energy of the saddle less that of the adsorbed complex. The path itself starts 0.05 eV above the latter, and no barrier between those two was calculated.", "eV": {"r²SCAN+rVV10": 0.19, "HSE06-D3(BJ)": 0.23, "rev-vdW-DF2": 0.28, "RPBE": 0.18}, "agreement": "The slab's 3 methods with dispersion span 0.09 eV, or 47% of r²SCAN+rVV10's value.", "zero_point_term_to_add_eV": {"r²SCAN+rVV10": -0.03}}, {"quantity": "saddle's energy from the gas", "definition": "The energy of the saddle less that of the reactants apart. It's negative where the saddle lies below the gas's level.", "eV": {"r²SCAN+rVV10": -0.42, "HSE06-D3(BJ)": -0.57, "rev-vdW-DF2": -0.26, "RPBE": 0.36}, "agreement": "The slab's 3 methods with dispersion agree on the sign, and span 0.31 eV, or 74% of r²SCAN+rVV10's value. RPBE, without dispersion, has the opposite sign to r²SCAN+rVV10.", "zero_point_term_to_add_eV": {"r²SCAN+rVV10": -0.01}}, {"quantity": "reverse barrier", "definition": "The energy of the saddle less that of the path's end.", "eV": {"r²SCAN+rVV10": 2.11, "HSE06-D3(BJ)": 2.07, "rev-vdW-DF2": 1.92, "RPBE": 1.88}, "agreement": "The slab's 3 methods with dispersion span 0.19 eV, or 9% of r²SCAN+rVV10's value.", "zero_point_term_to_add_eV": {"r²SCAN+rVV10": -0.04}}, {"quantity": "largest rise", "definition": "Each method's own largest rise from one state to a later one, between the reactants and the products, among the states that it calculated. In r²SCAN+rVV10 it's from the adsorbed complex to the saddle.", "eV": {"r²SCAN+rVV10": 0.19, "HSE06-D3(BJ)": 0.23, "rev-vdW-DF2": 0.28, "RPBE": 0.36}, "agreement": "The slab's 3 methods with dispersion span 0.09 eV, or 47% of r²SCAN+rVV10's value.", "zero_point_term_to_add_eV": {"r²SCAN+rVV10": -0.03}}, {"quantity": "adsorption energy", "definition": "The energy of the adsorbed complex less that of the reactants apart. It's negative where the gas binds, before it reacts. Only places near the reacting sites were searched.", "eV": {"r²SCAN+rVV10": -0.6, "HSE06-D3(BJ)": -0.79, "rev-vdW-DF2": -0.54, "RPBE": 0.18}, "agreement": "The slab's 3 methods with dispersion agree on the sign, and span 0.25 eV, or 42% of r²SCAN+rVV10's value. RPBE, without dispersion, has the opposite sign to r²SCAN+rVV10.", "zero_point_term_to_add_eV": {"r²SCAN+rVV10": 0.02}}, {"quantity": "reaction energy", "definition": "The energy of the path's end less that of the reactants apart. It's negative where the step releases energy. The product is the minimum in which this path ends, and may not be the lowest.", "eV": {"r²SCAN+rVV10": -2.53, "HSE06-D3(BJ)": -2.64, "rev-vdW-DF2": -2.18, "RPBE": -1.52}, "agreement": "The slab's 3 methods with dispersion agree on the sign, and span 0.46 eV, or 18% of r²SCAN+rVV10's value. RPBE, without dispersion, has the same sign as r²SCAN+rVV10.", "zero_point_term_to_add_eV": {"r²SCAN+rVV10": 0.04}}], "rate_constants": {"about": "log₁₀ of rates in s⁻¹ over one saddle at one site, by harmonic transition-state theory. Each takes its method's energies, and r²SCAN+rVV10's quantum vibrations of the atoms that the zero-point terms cover, with those under 50 cm⁻¹ raised to that. The spread is that of the methods with dispersion. It isn't the whole error, since tunnelling, other paths, anharmonic motion and the other atoms' entropy are left out. None is given where a barrier is too low for the theory, or from a molecule that the method binds by under 3kT. They haven't been checked against measurements, and aren't rates of growth or etching.", "tables": [{"of": "From the gas over the saddle. It's for a free site and an ideal gas at 1 Torr, and holds while adsorbed molecules mostly desorb again. None is given where they would mostly fill the site.", "rates": [{"celsius": 300, "log10_per_second": {"r²SCAN+rVV10": 4.4, "HSE06-D3(BJ)": null, "rev-vdW-DF2": 3.1, "RPBE": -2.4}}, {"celsius": 400, "log10_per_second": {"r²SCAN+rVV10": 3.9, "HSE06-D3(BJ)": null, "rev-vdW-DF2": 2.8, "RPBE": -1.8}}, {"celsius": 500, "log10_per_second": {"r²SCAN+rVV10": 3.6, "HSE06-D3(BJ)": 4.6, "rev-vdW-DF2": 2.6, "RPBE": -1.4}, "spread_in_decades": 2.0}]}, {"of": "From the adsorbed complex over the saddle. The molecule can desorb instead, so this doesn't rank gases by how readily they react.", "rates": [{"celsius": 300, "log10_per_second": {"r²SCAN+rVV10": 10.3, "HSE06-D3(BJ)": 9.9, "rev-vdW-DF2": 9.5, "RPBE": null}, "spread_in_decades": 0.8}, {"celsius": 400, "log10_per_second": {"r²SCAN+rVV10": 10.5, "HSE06-D3(BJ)": 10.2, "rev-vdW-DF2": 9.8, "RPBE": null}, "spread_in_decades": 0.7}, {"celsius": 500, "log10_per_second": {"r²SCAN+rVV10": 10.6, "HSE06-D3(BJ)": 10.4, "rev-vdW-DF2": 10.0, "RPBE": null}, "spread_in_decades": 0.6}]}, {"of": "Backwards from the path's end over the saddle.", "rates": [{"celsius": 300, "log10_per_second": {"r²SCAN+rVV10": -5.2, "HSE06-D3(BJ)": -4.9, "rev-vdW-DF2": -3.5, "RPBE": -3.2}, "spread_in_decades": 1.7}, {"celsius": 400, "log10_per_second": {"r²SCAN+rVV10": -2.5, "HSE06-D3(BJ)": -2.2, "rev-vdW-DF2": -1.0, "RPBE": -0.7}, "spread_in_decades": 1.5}, {"celsius": 500, "log10_per_second": {"r²SCAN+rVV10": -0.4, "HSE06-D3(BJ)": -0.2, "rev-vdW-DF2": 0.8, "RPBE": 1.1}, "spread_in_decades": 1.2}]}]}, "notes": ["HSE06-D3(BJ)'s values are less sure, since the program warned of the saddle, the path's end and the adsorbed complex (dispersion reference change)."], "states": {"about": "All of these are r²SCAN+rVV10's, unless a key names another method. An atom's number is its place in the cell, and a bonded neighbour is any atom within about 1.3 times the sum of the covalent radii, which at a saddle can be a mere contact. Energies count from the surface before the step, with any arriving gas far away. An imaginary wavenumber is from DFT's curvature along a direction that the optimiser's model gave, so its size is a lower limit. Stiff vibrations are the harmonic ones above 1300 cm⁻¹, of the atoms around the reacting bonds alone. Bader's charges are left out where their basins were doubtful, and on a slab with covalent bonds between like atoms, where their signs can mislead. Löwdin's are on another scale, and are too positive by the electrons that their orbitals miss, as their mean shows. A slab's gap and edges are those of the whole thin slab at its k-points, surface states and underside included, so they aren't the material's own. Those points omit Γ, so they can overstate even the slab's gap, and serve only to compare states. Where a molecule has no bound empty level, its LUMO is a state of its box. The dipole is the whole cell's, and is positive where its positive end is on top.", "in_order": [{"state": "the surface before the step", "is": "a minimum", "bonded_neighbours_Å": {"Si11": "Si12 2.34, Ge27 2.45, Ge23 2.45", "Si12": "Si11 2.34, Ge24 2.40, Ge28 2.40"}, "loewdin_charges_e": {"Si11": -0.07, "Si12": 0.25, "mean of all atoms": 0.03}, "gap_eV": {"r²SCAN+rVV10": 0.48, "HSE06-D3(BJ)": 0.82}, "band_edges_from_the_vacuum_eV": {"r²SCAN+rVV10": {"highest_filled": -5.23, "lowest_empty": -4.75}, "HSE06-D3(BJ)": {"highest_filled": -5.36, "lowest_empty": -4.54}}, "dipole_e_Å": -0.45}, {"state": "the arriving gas", "is": "a molecule of Si₂H₆", "lengths_Å": {"Si146–H147": 1.48}, "stiff_vibrations_per_cm": [2209, 2214, 2215, 2216, 2224, 2225], "bonded_neighbours_Å": {"Si146": "H149 1.48, H148 1.48, H147 1.48, Si145 2.34", "H147": "Si146 1.48"}, "loewdin_charges_e": {"Si146": 0.4, "H147": -0.07, "mean of all atoms": 0.05}, "homo_lumo_gap_eV": {"r²SCAN+rVV10": 7.19, "HSE06-D3(BJ)": 7.45}}, {"state": "the adsorbed complex", "is": "a minimum off the path, the lowest that was found with the gas whole, which may lie at another site", "energy_eV": -0.6, "lengths_Å": {"Si146–H147": 1.48, "H148–Si12": 1.79, "Si146–Si12": 3.09}, "stiff_vibrations_per_cm": [1789, 2215, 2220, 2229, 2236, 2251], "bonded_neighbours_Å": {"Si12": "H148 1.79, Si11 2.42, Ge28 2.42, Ge24 2.42", "Si146": "H147 1.48, H149 1.48, H148 1.56, Si145 2.34", "H147": "Si146 1.48", "H148": "Si146 1.56, Si12 1.79"}, "loewdin_charges_e": {"Si12": 0.27, "Si146": 0.5, "H147": -0.06, "H148": -0.08, "mean of all atoms": 0.03}, "gap_eV": {"r²SCAN+rVV10": 0.49, "HSE06-D3(BJ)": 0.84}, "dipole_e_Å": -0.08, "other_bonds_since_the_reactants": "Si12–H148 formed"}, {"state": "the path's start", "is": "a minimum", "energy_eV": -0.55, "lengths_Å": {"Si146–Si11": 3.39, "H147–Si12": 1.73, "Si146–H147": 1.58}}, {"state": "the saddle", "is": "a saddle", "energy_eV": -0.42, "lengths_Å": {"Si146–Si11": 2.94, "H147–Si12": 1.62, "Si146–H147": 1.69}, "angles_deg": {"H147–Si146–Si11": 77, "Si146–H147–Si12": 121}, "imaginary_wavenumber_per_cm": 129, "stiff_vibrations_per_cm": [1666, 1803, 2134, 2197, 2215, 2235], "bonded_neighbours_Å": {"Si11": "Si12 2.40, Ge27 2.43, Ge23 2.46", "Si12": "H147 1.62, Si11 2.40, Si146 2.88, Ge28 2.42, Ge24 2.45", "Si146": "H149 1.48, H148 1.50, H147 1.69, Si145 2.33, Si12 2.88", "H147": "Si12 1.62, Si146 1.69"}, "loewdin_charges_e": {"Si11": -0.14, "Si12": 0.25, "Si146": 0.47, "H147": -0.05, "mean of all atoms": 0.03}, "gap_eV": {"r²SCAN+rVV10": 0.51, "HSE06-D3(BJ)": 0.86}, "dipole_e_Å": -0.12}, {"state": "the path's end", "is": "a minimum", "energy_eV": -2.53, "lengths_Å": {"Si146–Si11": 2.35, "H147–Si12": 1.49, "Si146–H147": 3.86}, "stiff_vibrations_per_cm": [1775, 2154, 2177, 2201, 2205, 2221], "bonded_neighbours_Å": {"Si11": "Si146 2.35, Si12 2.41, Ge27 2.42, Ge23 2.43", "Si12": "H147 1.49, Si11 2.41, Ge28 2.43, Ge24 2.43", "Si146": "H148 1.49, H149 1.49, Si11 2.35, Si145 2.35", "H147": "Si12 1.49"}, "loewdin_charges_e": {"Si11": 0.07, "Si12": 0.19, "Si146": 0.27, "H147": -0.04, "mean of all atoms": 0.03}, "gap_eV": {"r²SCAN+rVV10": 0.5, "HSE06-D3(BJ)": 0.85}, "dipole_e_Å": -0.1, "other_bonds_since_the_reactants": "Si15–H152 formed"}]}, "structures": {"about": "Positions in Å of the reacting groups and the atoms that hold them, with the vacuum along +z. The slab is periodic in its plane, so two bonded atoms may be printed a cell apart. The minima and saddles are r²SCAN+rVV10's.", "the path's start": "Si11 8.69 7.99 15.60; Si12 11.03 8.01 15.01; Si15 9.05 11.98 14.85; Ge23 8.13 6.11 14.13; Ge24 11.86 5.91 14.12; Ge27 8.13 9.89 14.14; Ge28 11.86 10.10 14.09; Si145 9.55 9.52 18.58; Si146 11.12 7.90 17.96; H147 11.78 8.23 16.56; H148 12.39 7.93 18.74; H149 10.63 6.51 17.85; H150 8.40 8.81 19.19; H151 10.19 10.38 19.62; H152 9.12 10.38 17.46", "the saddle": "Si11 8.71 8.10 15.49; Si12 11.07 8.06 15.03; Si15 9.03 11.95 14.95; Ge23 8.12 6.11 14.16; Ge24 11.86 5.92 14.14; Ge27 8.16 9.93 13.99; Ge28 11.86 10.12 14.04; Si145 8.91 10.41 18.00; Si146 10.48 8.70 17.77; H147 11.56 8.24 16.56; H148 11.73 9.07 18.49; H149 9.99 7.41 18.31; H150 7.70 9.79 18.61; H151 9.42 11.53 18.83; H152 8.46 11.08 16.70", "the path's end": "Si11 8.85 8.07 15.26; Si12 11.25 8.04 15.26; Si15 9.04 11.98 15.00; Ge23 8.12 6.05 14.12; Ge24 11.85 5.97 14.14; Ge27 8.18 9.99 13.95; Ge28 11.86 10.08 14.11; Si145 7.33 10.85 17.36; Si146 7.93 8.57 17.36; H147 11.70 8.05 16.69; H148 8.82 8.30 18.52; H149 6.63 7.88 17.58; H150 6.12 11.11 16.53; H151 7.19 11.50 18.68; H152 8.43 11.73 16.69"}, "run_times": ["relaxations with the learned potential PET-MAD and D3(BJ) (144 atoms): 96 s on 8 vCPUs (AMD EPYC).", "r²SCAN+rVV10 relaxation in our DFT code, with the learned potential PET-MAD choosing the steps, 6 runs (144 to 152 atoms): 170 to 418 s each on 16 vCPUs (AMD EPYC, Intel Xeon).", "r²SCAN+rVV10 single point in our DFT code, with a search for lower electronic states, 9 runs (144 to 152 atoms): 454 to 1,051 s each on 16 vCPUs (AMD EPYC, Intel Xeon).", "search for the step's paths with the learned potential PET-MAD and D3(BJ), 2 runs (152 to 166 atoms): 2,207 to 4,771 s each on 16 vCPUs (AMD EPYC, Intel Xeon).", "r²SCAN+rVV10 relaxation of a molecule in our DFT code, with the learned potential PET-MAD choosing the steps (8 atoms): 16 s on 8 vCPUs (AMD EPYC).", "r²SCAN+rVV10 single point of a molecule in our DFT code, with a search for lower electronic states (8 atoms): 25 s on 8 vCPUs (AMD EPYC).", "r²SCAN+rVV10 search for saddles and their ends in our DFT code, with the learned potential PET-MAD choosing the steps (152 atoms): 3,681 s on 16 vCPUs (AMD EPYC).", "rev-vdW-DF2 single point of a molecule in our DFT code, with a search for lower electronic states (8 atoms): 11 s on 8 vCPUs (AMD EPYC).", "RPBE single point of a molecule in our DFT code, with a search for lower electronic states (8 atoms): 6 s on 8 vCPUs (AMD EPYC).", "HSE06-D3(BJ) single point of a molecule in our DFT code, with a search for lower electronic states (8 atoms): 13 s on 8 vCPUs (AMD EPYC).", "rev-vdW-DF2 single point in our DFT code, with a search for lower electronic states (144 atoms): 136 s on 16 vCPUs (AMD EPYC).", "RPBE single point in our DFT code, with a search for lower electronic states (144 atoms): 188 s on 16 vCPUs (AMD EPYC).", "HSE06-D3(BJ) single point in our DFT code, with a search for lower electronic states (144 atoms): 37 s on one H200.", "rev-vdW-DF2 single points on 3 structures in our DFT code, with a search for lower electronic states (152 atoms): 432 s on 16 vCPUs (AMD EPYC).", "RPBE single points on 3 structures in our DFT code, with a search for lower electronic states (152 atoms): 506 s on 16 vCPUs (AMD EPYC).", "HSE06-D3(BJ) single points on 3 structures in our DFT code, with a search for lower electronic states (152 atoms): 101 s on one H200.", "r²SCAN+rVV10 force constants by finite differences in our DFT code, 4 runs (144 to 152 atoms): 899 to 2,200 s each on 16 vCPUs (AMD EPYC).", "r²SCAN+rVV10 force constants by finite differences in our DFT code (8 atoms): 80 s on 8 vCPUs (AMD EPYC)."]}